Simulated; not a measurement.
{"property": "binding of a point defect to a dislocation", "host": "SiC", "host_structure": "zinc-blende", "dislocation": "90° Shockley partial", "burgers_vector": "1/6⟨112⟩, 1.78 Å long", "line": "⟨110⟩", "glide_plane": "{111}", "core": "C core", "form": "glide set, with the double-period reconstruction", "defect": "P in place of C", "series": ["Substitutes for C, and its vacancy, at the 90° Shockley partial (C core; double period) in 3C-SiC, by defect", "P in place of C at the dislocations of 3C-SiC, by dislocation"], "definition": "The defect's energy in the perfect crystal less that at its best place found at the core, each over the same cell without it, so that a positive value means attraction. The defect is defined by the atoms added and removed, and may take any shape. The main value has the Fermi level at the middle of each method's own gap, and on each side the charge that HSE06 makes stable there, among those found. The cores' own bands keep their filling.", "cell": "A periodic cell of 576 atoms, 12.3 Å long along the line, has two straight dislocations of opposite sign, joined by a ribbon of intrinsic stacking fault. Each lies 15 Å from the nearest other, and the cell was strained to cancel its mean stress, except along the line. The two cores are chemically unlike. One dislocation takes the defect.", "method": "Plane-wave PAW DFT in our DFT code, at 0 K, with no vibrations or spin–orbit coupling. Every run has a cutoff of 330 eV (the middle of its fade, and below the program's default for many elements) and Gaussian smearing of 0.01 eV. r²SCAN relaxed the structures, at its own lattice. The values in HSE06 and a dielectric-dependent r²SCAN hybrid (15.3% exact exchange, which is 1/ε∞ in r²SCAN) are single points on those. Each supercell's energy follows our DFT code's search for lower electronic states, magnetic ones included. The reference is a perfect supercell of 576 atoms with the same length along the line. Forces are under 0.02 eV/Å, at the k-point (¼, ¼, ¼). Charged cells have Kumagai and Oba's correction, with r²SCAN's static permittivity (a mean of 9.8), and the two cells are aligned by the potential at the atoms farthest from the cores. A charge counts only where our own test finds its carriers bound to the defect, and not spread through the cell or along a core. A carrier that only a hybrid's own relaxation would trap is missed.", "search": "At the core the learned potential PET-MAD made 66 relaxations, from unlike sites and from random leaps. At each charge of the main search another learned potential relaxed 46 starts. DFT relaxed 13 structures: the lowest of those and some sites picked for their strain or bonding, and at other charges its own lowest and some with a bond opened. The perfect crystal was searched likewise, with 3 in DFT.", "known_errors": "This kind of calculation missed its small check against measurements. In Si, r²SCAN binds neutral O 44% and neutral B 90% more strongly than measured, and neutral Au 53% more weakly, though measurements average over sites. A weaker check of sites, mostly against images of nitride alloys, passed with 9 of 10: in eight cases in GaN, AlN and diamond (four from one experiment) r²SCAN puts the solute on the observed side of the core, as its size alone would, and in GaN it picks the dislocation that gathers more Al, but not the one that gathers more Mg. Binding energies in other hosts, and the charge levels, are unchecked. In 15 repeats, a cell with 1.8 times the atoms changed r²SCAN's binding by 0.025 eV (3%) on average, and by up to 0.08 eV (20%) for a charged dopant in GaAs. In 5, a longer line changed it by 0.016 eV (1%) on average. In 29 random cases, two searches from different seeds, one twice as wide and neither with exchanges of atoms, gave main values within 0.05 eV in 25. For a vacancy and an interstitial in SiC they differed by 0.6 and 0.7 eV (19 and 66%). In 6 cases the energy at some charge differed by over 0.1 eV, so the other charges and the levels are less sure. On 67 bindings in 14 semiconductors, r²SCAN in VASP differed by 0.024 eV (2%) on average, and at most by 0.18 eV (43%), for Cu in InP. That leaves out five in which VASP ended in another spin state, and those in which it gave no value. In 58 tests of r²SCAN, PBEsol and RPBE on small cells, these settings gave forces within 0.5% of those at 600 eV with the default cores.", "charge": {"at_the_core": 1, "in_the_perfect_crystal": 1}, "binding_energy_eV": {"r²SCAN": 1.78, "HSE06": 1.79, "dielectric-dependent r²SCAN hybrid": 1.81}, "agreement": "All find attraction. They span 0.03 eV, or 2% of their mean size.", "by_charge": {"+1": {"r²SCAN at the core": "1 C + 3 Si at 1.82–2.26 Å, 0.0 μB", "r²SCAN in the perfect crystal": "4 Si at 2.15 Å, 0.0 μB", "binding_eV": {"r²SCAN": 1.78, "HSE06": 1.79}}, "0": {"r²SCAN at the core": "leaves electrons in a band", "r²SCAN in the perfect crystal": "leaves electrons in a band"}, "−1": {"r²SCAN at the core": "1 C + 3 Si at 1.85–2.25 Å, 0.0 μB, but not stable while the clean core is neutral, so the core itself may hold these carriers", "r²SCAN in the perfect crystal": "leaves electrons in a band"}}, "charge_levels": {"about": "Transitions between the charges that count, in eV above the perfect crystal's valence edge, so with no shallow, hydrogen-like ones. HSE06 has only the charges that r²SCAN makes stable in or near its gap, at the core or in the crystal. The core's are given only within the window in which the clean core stays neutral, as judged by the clean array's bands and by opening a bond to trap two carriers.", "r²SCAN": {"crystal's_gap": 1.72, "in_the_perfect_crystal": "none found", "window": [0.52, 1.72], "at_the_core": "none found", "binding_eV_with_the_Fermi_level_at_the_window's_ends": [1.78, 1.78]}, "HSE06": {"crystal's_gap": 2.23, "in_the_perfect_crystal": "none found", "window": [0.55, 2.23], "at_the_core": "none found", "binding_eV_with_the_Fermi_level_at_the_window's_ends": [1.79, 1.79]}}, "by_place": {"about": "r²SCAN's binding at each unlike place that it relaxed, with the charge +1 there and in the perfect crystal.", "columns": ["x from the core's middle (Å)", "y", "the clean site's volume (% over the crystal's)", "nearest atoms", "binding (eV)"], "rows": [[-0.6, -0.1, -4.4, "1 C + 3 Si at 1.82–2.26 Å", 1.78], [0.7, -0.1, -5.6, "1 C + 3 Si at 1.82–2.23 Å", 1.68], [2.1, -0.1, -2.1, "1 C + 3 Si at 1.84–2.27 Å", 1.45], [0.2, 2.5, 7.3, "4 Si at 2.16–2.21 Å", 1.03], [-7.1, 7.6, 0.3, "4 Si at 2.15 Å", 0.04, "between the dislocations"], [-1.7, -2.7, -8.1, "4 Si at 2.09–2.13 Å", -1.13]]}, "structures_in_r²SCAN": {"about": "Of the main states. Atoms are given in Å from the guest, with z along the line, and at the core y normal to {111}. The crystal's nearest neighbours are 1.89 Å apart. A Löwdin charge depends on its basis, and suits only a comparison of the two places.", "clean_core": {"period_ang": 6.16, "in_6.16_ang_of_line": {"rings_of_3_4_5_or_7_atoms": {"5": 4, "7": 8}, "atoms_without_their_four_usual_neighbours": {"C bonded to 1 C and 3 Si": 4}}, "shortest_and_longest_bonds_ang": {"Si–C": [1.82, 2.01], "C–C": [1.68, 1.69]}, "least_and_greatest_bond_angle_deg": [92, 136]}, "at_the_core": {"ang_from_the_core's_middle": 0.6, "side": "level with its middle", "clean_site's_Voronoi_volume_percent_over_the_crystal's": -4.4, "clean_site's_neighbours": {"C": 1, "Si": 3}, "electron's_potential_energy_at_the_clean_site_over_the_far_atoms'_eV": -0.9, "nearest_atoms": "1 C + 3 Si at 1.82–2.26 Å", "ang_off_its_site": 0.09, "host_atoms_that_moved_over_0.3_bonds": 0, "Lowdin_charge_e": 0.28, "moment_added_to_the_cell_muB": 0.0, "charge_correction_eV": 0.09, "atoms": ["P 0.00 0.00 0.00", "C -1.69 -0.05 0.67", "Si 1.35 0.85 1.39", "Si 0.59 -2.08 -0.57", "Si 0.10 0.79 -2.12", "Si -2.53 0.74 -0.79", "C -1.65 0.08 -2.31", "Si -1.94 -1.91 0.83", "C -1.15 -2.58 -0.70", "C 0.77 2.65 0.98", "C 2.97 0.08 0.80", "C 1.49 -2.55 0.96", "Si 0.73 -1.86 2.54", "Si -0.28 3.22 -0.61", "C 1.32 -0.03 3.07", "Si -2.38 0.73 2.30"]}, "in_the_perfect_crystal": {"nearest_atoms": "4 Si at 2.15 Å", "ang_off_its_site": 0.0, "host_atoms_that_moved_over_0.3_bonds": 0, "Lowdin_charge_e": -0.09, "moment_added_to_the_cell_muB": 0.0, "charge_correction_eV": 0.09, "atoms": ["P 0.00 0.00 0.00", "Si -1.02 0.72 -1.75", "Si -1.02 0.72 1.75", "Si 2.02 0.72 0.00", "Si 0.00 -2.15 0.00", "C 0.00 0.00 3.13", "C 0.00 0.00 -3.13", "C 0.91 -2.56 1.57", "C 2.72 0.00 -1.57", "C 2.72 0.00 1.57", "C 0.91 -2.56 -1.57", "C -1.81 -2.56 0.00", "C 1.81 2.56 0.00", "C -0.91 2.56 1.57", "C -2.72 0.00 -1.57", "C -0.91 2.56 -1.57", "C -2.72 0.00 1.57"]}}, "run_times": ["r²SCAN relaxation of the host alone in the dipole's cell, with a search for lower electronic states, in our DFT code (576 atoms): 19 s on one H100.", "a search of a defect's sites and shapes, with the learned potential PET-MAD, 2 runs (576 atoms): 256 to 314 s each on 16 vCPUs (AMD EPYC).", "r²SCAN relaxation of the defect in the dipole's cell, with a search for lower electronic states, in our DFT code, 13 runs (576 atoms): 19 to 36 s each on one H100.", "relaxations with a learned potential, and not DFT, 6 runs (576 atoms): 5 to 13 s each on one shared H100.", "r²SCAN relaxation of the host after the guest has left, in the dipole's cell, with a search for lower electronic states, in our DFT code (576 atoms): 21 s on one H100.", "HSE06 single point of the defect in the dipole's cell, with a search for lower electronic states, in our DFT code (576 atoms): 30 s on one H100.", "HSE06 single point of the host alone in the dipole's cell, with a search for lower electronic states, in our DFT code (576 atoms): 29 s on one H100.", "r²SCAN relaxation of carriers that the clean core traps, in the dipole's cell, with a search for lower electronic states, in our DFT code, 2 runs (576 atoms): 24 to 63 s each on one H100.", "dielectric-dependent r²SCAN hybrid single point of the defect in the dipole's cell, with a search for lower electronic states, in our DFT code (576 atoms): 41 s on one H100.", "dielectric-dependent r²SCAN hybrid single point of the host alone in the dipole's cell, with a search for lower electronic states, in our DFT code (576 atoms): 43 s on one H100.", "r²SCAN relaxation of the host alone in the perfect supercell, with a search for lower electronic states, in our DFT code (576 atoms): 245 s on 16 vCPUs (AMD EPYC).", "r²SCAN relaxation of the defect in the perfect supercell, with a search for lower electronic states, in our DFT code, 3 runs (576 atoms): 18 to 44 s each on one H100.", "HSE06 single point of the defect in the perfect supercell, with a search for lower electronic states, in our DFT code (576 atoms): 37 s on one H100.", "HSE06 single point of the host alone in the perfect supercell, with a search for lower electronic states, in our DFT code (576 atoms): 29 s on one H200.", "dielectric-dependent r²SCAN hybrid single point of the defect in the perfect supercell, with a search for lower electronic states, in our DFT code (576 atoms): 39 s on one H100.", "dielectric-dependent r²SCAN hybrid single point of the host alone in the perfect supercell, with a search for lower electronic states, in our DFT code (576 atoms): 36 s on one H200."]}